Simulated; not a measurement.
{"formula": "Ta3N5", "space_group": "Cmcm", "property": "the optical frequencies, with the atoms that move in each", "method": {"name": "lattice dynamics at Γ, starting from the crystal as relaxed in rVV10", "program": "VASP 6.6.1", "run_in": "rVV10", "as_run": ["VASP calculated the vibrations at Γ from displacements in rVV10, for the relaxed crystal."], "in_general": "The harmonic frequencies at the zone centre of the primitive cell are calculated in the ground state's own method and magnetic order, for a metal or an insulator. They leave out the longitudinal shift, anharmonicity and the rest of the zone, so they can't show that a crystal is stable. Against 15 or more crystals' measurements, r²SCAN's and HSE06's highest frequency was typically 2 or 3% off, more if soft. Our DFT code gives the force constants, or VASP the forces on displaced atoms, from which our own scripts take them. The scripts impose the crystal's symmetry and the acoustic sum rule, and find the modes."}, "notes": ["VASP calculated the vibrations at Γ from displacements in rVV10, for the relaxed crystal."], "structure": {"cell": {"a": 3.912, "b": 10.391, "c": 10.425}, "sites": [["Ta", "4c", 0, 0.1961, 0.25], ["Ta", "8f", 0, 0.1329, 0.5606], ["N", "4c", 0, 0.7628, 0.25], ["N", "8f", 0, 0.0471, 0.119], ["N", "8f", 0, 0.3085, 0.0742]], "relaxed_in": "rVV10", "starting_structure": "a measured one from the Crystallography Open Database"}, "values": {"lowest_optical_vibration_at_Γ_in_cm⁻¹": 82, "highest_vibration_at_Γ_without_the_longitudinal_shift_in_cm⁻¹": 863}, "notes_on_the_results": {"notes": ["Optical vibrations at Γ in cm⁻¹, each with the element that has the largest share of its kinetic energy: 82 (93% Ta), 84 (96% Ta), 85 (93% Ta), 93 (99% Ta), 97 (97% Ta), 113 (99% Ta), 115 (99% Ta), 120 (98% Ta), 131 (99% Ta), 147 (94% Ta), 160 (90% Ta), 176 (97% Ta), 186 (100% N), 190 (94% Ta), 221 (97% Ta), 241 (97% N), 242 (85% N), 257 (96% Ta), 273 (95% N), 290 (92% N), 293 (94% N), 296 (95% N), 376 (95% N), 385 (96% N), 442 (95% N), 445 (94% N), 473 (97% N), 485 (98% N), 488 (96% N), 494 (100% N), 519 (97% N), 521 (97% N), 524 (98% N), 554 (99% N), 567 (98% N), 574 (99% N), 580 (100% N), 652 (97% N), 667 (99% N), 673 (99% N), 713 (99% N), 751 (99% N), 820 (98% N), 834 (99% N), 863 (100% N). In a polar crystal these are the transverse frequencies.", "Each element's frequency in cm⁻¹, if one of its atoms moved in every primitive cell, all in step, with the other atoms held, as a root mean square over sites and directions: Ta 164 and N 534. That leaves out the forces between an atom and its own copies, the nearest 3.9 Å away, so an atom that moved alone could be far faster. The root mean square of all the frequencies at Γ, with the three acoustic ones as zero, is 434 cm⁻¹."]}, "run_times": {"this_calculation": ["VASP, rVV10 forces in one displaced cell for Γ phonons, 18 runs (16 atoms, 80 k-points): 2.3 to 7.2 min each on 16 vCPUs, summing to 84 min."]}}